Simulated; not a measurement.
{"formula": "C6H6N4Ni", "space_group": "Pbcn", "property": "refractive index and optical absorption", "method": {"name": "r²SCAN+rVV10 by independent particles, moved to HSE06's gap, without excitons, local fields, phonons or spin–orbit coupling", "program": "dft"}, "notes": ["The onsets share the error of HSE06's gap. In our tests on eight compounds of Cr, Fe, Co or Ni without moments, HSE06's gap was always wider than the measured one, by 0.5 to 2.3 eV, about as much as it lay above plain r²SCAN's.", "The remaining notes are on the crystal's structure and ground state.", "The gap in r²SCAN+rVV10 is typically 20 to 30% too narrow, by our tests."], "caution": "Some of these results are doubtful; see the notes after them.", "values": {"refractive_index_at_long_wavelengths": 1.76, "electronic_permittivity": 3.11, "refractive_index_at_589_nm": 1.79, "refractive_index_at_589_nm_by_polarisation": {"along a": 1.78, "along b": 1.83, "along c": 1.76}, "birefringence_at_long_wavelengths": 0.062, "birefringence_at_589_nm": 0.068, "abbe_number": 39, "onset_of_direct_absorption_at_1_per_μm_eV": 4.73, "onset_above_band_gap_eV": 0.45, "onset_of_direct_absorption_at_10_per_μm_eV": 6.51, "direct_absorption_at_589_nm_per_μm": 0, "efficiency_of_an_ideal_solar_cell_0.5_μm_thick_by_direct_absorption_percent": 0.0}, "structure": {"cell": {"a": 7.31, "b": 8.716, "c": 10.264}, "sites": [["Ni", "4c", 0, 0.0659, 0.25], ["C", "8d", 0.1076, 0.3118, 0.4247], ["C", "8d", 0.2148, 0.2098, 0.7568], ["C", "8d", 0.2286, 0.4321, 0.4256], ["N", "8d", 0.1456, 0.223, 0.3179], ["N", "8d", 0.1595, 0.0819, 0.8185], ["H", "8d", -0.003, 0.2837, 0.4902], ["H", "8d", 0.1563, 0.2518, 0.6675], ["H", "8d", 0.2428, 0.4752, 0.9942]], "relaxed_in": "r²SCAN+rVV10", "starting_structure": "a measured one from the Crystallography Open Database"}, "ground_state": {"method": "r²SCAN+rVV10", "program": "dft", "energy_above_hull_meV_per_atom": 160, "magnetic_order": "none"}, "notes_on_the_results": {"notes": ["The shift to HSE06's gap, of 2.22 eV, is probably set by d or f levels. It would then be false for the other transitions, and this spectrum far from the real one.", "Every transition is moved up by 2.22 eV, which makes the least direct gap 4.37 eV, as in HSE06. The band gap in HSE06 is 4.27 eV, and without phonons nothing is absorbed between the two.", "The transition across r²SCAN+rVV10's least direct gap, at Γ, is forbidden or nearly so: its Kane energy 2|p|²/m is under 0.01 eV. The first transition at that point whose mean Kane energy is 1 eV or more lies 2.43 eV higher.", "Direct absorption that is under 1 per μm, but can still matter in a thick piece, begins at the least direct gap of 4.37 eV.", "Some polarisation reaches 1 per μm at 4.71 eV, and at 5.54 eV all of them do, a spread of 0.83 eV. By axis, it is first reached at 4.71 eV along a, 4.73 eV along b and 5.54 eV along c.", "Up to 11 eV, the mean ε₂, smoothed by 0.1 eV, has peaks of 0.25 at 5.2 eV, 6.2 at 7.9 eV and 5.0 at 8.7 eV.", "The shift exceeds the gap that it corrects, so the strength of the absorption near the edge is uncertain. Local fields would lower the index and the absorption most for light polarised perpendicular to its layers. In our tests on four layered semiconductors, that index less the one within the layers was 0.2 to 0.6 too high, so a large birefringence may be half the real one, and a small one many times too small or of the wrong sign."], "on_the_method": {"known_error": "In our test on pyrite, in which so large a shift was set by d levels, this method put the edge of absorption over 1 eV too high."}}, "run_times": {"this_property": ["HSE06 single point (68 atoms, 16 k-points): 32 s on 32 vCPUs (AMD EPYC).", "r²SCAN+rVV10 single point with independent-particle optics (68 atoms, 36 k-points, 317 bands, k·p interpolation between the k-points): 60 s on 16 vCPUs (AMD EPYC).", "r²SCAN+rVV10 single point with independent-particle optics (68 atoms, 36 k-points, 1 k-point for the optics, 108 empty bands): 32 s on 16 vCPUs (AMD EPYC).", "Together these used 42 vCPU-minutes."]}}